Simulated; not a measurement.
{"material": "amorphous Si₈₇Zr₁₃ oxide", "nominal_atomic_percent": {"O": 66.67, "Si": 29.0, "Zr": 4.33}, "how_its_cells_were_made": "The learned potential PET-MAD-S 1.6 cooled 6 melts of about 100 atoms (starting temperature 4300 to 4500 K) at 94 to 99 K/ps, with its pressure corrected to DFT's, to 45% of their starting temperature, and then to 300 K in a few ps. VASP, in r²SCAN+rVV10 without spin, then relaxed each glass's atoms and volume at 0 K. Springs kept the hot anions from pairing. So fast a quench leaves more disorder than a real glass has, and the composition may really crystallise or unmix.", "cell": "Number 1 of 6. One cell's values scatter about the glass's.", "atoms_in_the_cell": {"O": 66, "Si": 29, "Zr": 4}, "structure": {"method": "A learned potential's quench, last relaxed in r²SCAN+rVV10 by our DFT code.", "cubic_cell_side_angstrom": 11.357, "positions_angstrom": {"O": [[6.11, 9.49, 4.56], [9.61, 9.81, 0.95], [0.59, 10.2, 10.95], [2.97, 9.08, 10.51], [1.45, 8.52, 3.46], [5.61, 1.73, 0.85], [1.32, 3.74, 4.51], [1.06, 5.1, 11.17], [8.67, 2.36, 4.05], [8.7, 8.82, 4.77], [5.21, 8.02, 0.08], [0.07, 10.93, 6.88], [7.36, 0.1, 9.14], [7.59, 8.92, 2.44], [4.7, 10.66, 0.3], [6.5, 4.14, 1.49], [8.36, 2.34, 9.92], [0.71, 7.67, 10.89], [1.72, 2.15, 2.22], [5.06, 5.36, 4.78], [2.27, 7.88, 5.9], [11.33, 8.66, 5.66], [1.17, 8.99, 8.67], [3.34, 8.96, 1.74], [7.57, 4.55, 5.15], [1.29, 6.13, 8.84], [0.96, 4.77, 6.7], [7.86, 5.2, 8.91], [1.63, 10.92, 2.57], [11.04, 1.11, 3.64], [3.0, 4.0, 8.36], [0.46, 3.69, 8.88], [3.96, 3.88, 0.82], [9.28, 0.21, 5.37], [10.16, 6.14, 9.96], [8.22, 9.6, 7.53], [9.71, 0.11, 10.34], [0.15, 2.2, 6.44], [5.43, 11.31, 2.79], [3.09, 10.89, 7.05], [8.72, 11.33, 2.89], [3.54, 10.03, 4.13], [0.57, 6.28, 4.32], [2.6, 5.1, 2.92], [5.6, 10.5, 7.59], [1.96, 2.44, 10.82], [0.61, 1.16, 8.9], [11.09, 0.66, 1.14], [5.56, 4.08, 7.97], [8.71, 4.57, 0.03], [6.59, 8.93, 9.44], [7.66, 6.96, 10.84], [8.75, 4.68, 2.88], [6.96, 7.0, 4.25], [4.54, 1.64, 7.83], [10.77, 2.72, 10.89], [7.21, 10.97, 0.84], [9.55, 1.1, 7.92], [5.62, 6.46, 9.28], [0.23, 4.5, 2.19], [6.56, 6.24, 6.81], [8.68, 2.56, 1.25], [10.19, 4.16, 5.19], [5.0, 0.4, 5.42], [4.84, 2.89, 3.1], [3.75, 3.24, 6.04]], "Si": [[1.38, 8.98, 10.26], [8.82, 3.93, 4.36], [5.17, 3.14, 1.53], [9.45, 0.93, 3.95], [0.74, 0.91, 2.4], [8.62, 5.82, 10.2], [7.32, 8.55, 4.01], [0.45, 6.22, 10.24], [1.53, 4.67, 8.2], [4.55, 0.23, 6.99], [4.07, 9.17, 0.32], [9.23, 2.9, 11.12], [8.74, 0.87, 9.3], [5.73, 0.17, 1.21], [6.37, 5.46, 8.23], [11.13, 1.04, 7.51], [2.5, 9.63, 2.95], [6.53, 5.8, 5.24], [10.6, 10.84, 0.17], [4.22, 3.23, 7.57], [6.24, 7.6, 10.26], [0.27, 3.66, 5.76], [5.04, 10.66, 4.22], [0.69, 2.45, 9.89], [6.94, 10.09, 8.38], [1.04, 5.01, 3.43], [1.06, 7.74, 4.82], [8.29, 10.23, 1.79], [8.07, 4.03, 1.6]], "Zr": [[1.95, 3.77, 1.01], [9.62, 9.82, 6.14], [1.68, 9.54, 6.91], [3.75, 4.02, 4.25]]}}, "density": {"method": "The volume that VASP's r²SCAN+rVV10 gave after the learned potential's quench.", "known_error": "It was 4% from the measured density (root mean square) in 45 oxide glasses and dense films.", "g_per_cm3": 2.53}, "thermal_conductivity": {"method": "Calculated by the harmonic theory of Allen and Feldman, in r²SCAN+rVV10 without spin, by our plane-wave PAW DFT code. That relaxed the cell's atoms again at its volume, to 0.003 eV/Å, and found its force constants by perturbation theory, at 500 eV and Γ. They were interpolated to 4×4×4 wavevectors, with the long-ranged forces of the Born charges. A mode's diffusivity sums its couplings to the others by the heat flux, and we gave that sum's delta function a Gaussian's standard deviation of 1.5 meV, which is four spacings of the lower half of the modes. The modes have Bose–Einstein statistics, and the structure is frozen at every temperature. Anharmonicity, the long free paths of sound waves, any electrons' heat and a film's interfaces are left out.", "known_error": "It usually reads low, and it failed its check on films. For about 55 bulk oxide glasses at room temperature, it gave a median 0.8 of the measured value, and 0.65 to 1.1 for eight in ten. About a quarter of those were measured as diffusivities, which we multiplied by our own heat capacities. For 19 oxide and nitride films the median was 0.8 too, but that range was 0.5 to 1.6, and it predicted the changes between one laboratory's films no better than assuming none. In–Zn and In–Ga–Zn oxides read 0.45 to 0.75, and no oxide of Hf or Zr could be checked. Other temperatures are nearly unchecked, and the cold values can be much lower still, as Si₃N₄'s was at 100 K.", "at_300_k_w_per_m_k": 0.854, "along_x_y_and_z_at_300_k_w_per_m_k": [0.903, 0.803, 0.856], "by_temperature_w_per_m_k": {"100 K": 0.455, "150 K": 0.612, "200 K": 0.719, "250 K": 0.796, "300 K": 0.854, "400 K": 0.935, "500 K": 0.987, "600 K": 1.02}}, "dielectric_response": {"method": "Perturbation theory in r²SCAN+rVV10 by our DFT code, on a shifted 2×2×2 mesh, with the ions' part from the harmonic modes at Γ. One soft mode can dominate that part in a cell.", "known_error": "These weren't themselves checked against measurements. In 356 oxide cells both constants were a median 2% above those of a method in VASP, whose static constant erred by about 25% against measured oxides. That one was 1.6 to 1.8 times too high for five of nine films with much La or Zr, and only 0.4 to 0.6 of the four highest measured constants, those of Nb₂O₅, SrTa₂O₆, LaLuO₃ and a bismuth borate.", "electronic_dielectric_constant": 2.35, "static_dielectric_constant": 4.6, "mean_born_charges_e": {"O": -1.71, "Si": 3.31, "Zr": 4.16}}, "run_times": ["r²SCAN+rVV10 relaxation, perturbation theory with a field and Allen–Feldman sums in our DFT code (99 atoms): 499 s on 16 vCPUs (AMD EPYC)."]}